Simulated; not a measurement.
{"formula": "RhPd6Ag", "space_group": "C2/m", "property": "electric field gradients and quadrupole couplings", "method": {"name": "r²SCAN", "program": "our DFT code", "known_error": "In our tests on 74 crystals, none a known magnet or with a U, 83 quadrupole couplings lay typically 10% from the measured ones, but small ones can be far off, and in four salts with nearly degenerate d orbitals Fe's Mössbauer splittings were mostly 1.6 to 3 times too large."}, "notes": ["The gradients are for atoms at rest. Vzz is the tensor's principal value of largest size. A coupling is the size of eQVzz/h, for the isotope's tabulated quadrupole moment Q (Stone, IAEA, INDC(NDS)-0833, 2021). A site's number counts its element's sites in the structure's order.", "The gradients are those of the magnetic state, whose order, uneven filling of the orbitals or slight distortion can give a site a gradient or an asymmetry that the structure's symmetry forbids. Where it makes a site's atoms differ, the largest is given. An NQR line leaves out the hyperfine field of that order, which would split it.", "The remaining notes are on the crystal's structure and ground state.", "r²SCAN can give a metal moments that are too large, or that the real one lacks, and can choose the wrong order."], "caution": "Some of these results are doubtful; see the notes after them.", "structure": {"cell": {"a": 8.79, "b": 3.918, "c": 7.848, "beta": 116.43}, "sites": [["Rh", "2a", 0, 0, 0], ["Pd", "4i", 0.2489, 0, 0.3717], ["Pd", "4i", 0.2504, 0, 0.8785], ["Pd", "4i", 0.4979, 0, 0.7559], ["Ag", "2c", 0, 0, 0.5]], "relaxed_in": "r²SCAN", "starting_structure": "a calculated one from the Alexandria database"}, "values": {"sites": {"Rh": {"Vzz_1e21_V_per_m2": 1.16, "asymmetry": 0.26}, "Pd1": {"Vzz_1e21_V_per_m2": 1.9, "asymmetry": 0.56, "Vzz_axis": "along its bonds to Pd and Rh", "isotope": "105Pd", "quadrupole_coupling_size_MHz": 30.3, "highest_NQR_line_MHz": 8.61}, "Pd2": {"Vzz_1e21_V_per_m2": -1.84, "asymmetry": 0.5, "Vzz_axis": "along its bonds to Ag and Pd", "isotope": "105Pd", "quadrupole_coupling_size_MHz": 29.4, "highest_NQR_line_MHz": 8.45}, "Pd3": {"Vzz_1e21_V_per_m2": -1.6, "asymmetry": 0.43, "Vzz_axis": "at 47° to its shortest bond (to Pd)", "isotope": "105Pd", "quadrupole_coupling_size_MHz": 25.5, "highest_NQR_line_MHz": 7.41}, "Ag": {"Vzz_1e21_V_per_m2": -0.68, "asymmetry": 0.06}}}, "ground_state": {"method": "r²SCAN", "program": "our DFT code", "energy_above_hull_meV_per_atom": 44, "magnetic_order": "ferromagnetic"}, "notes_on_the_results": {"notes": ["By Löwdin's projections, Pd1's d orbitals hold 9.34 electrons, and dxy + dx²−y² − (dxz + dyz)/2 − dz² is +0.06, with z along the axis of Vzz; Pd2's d orbitals hold 9.27 electrons, and dxy + dx²−y² − (dxz + dyz)/2 − dz² is −0.06, with z along the axis of Vzz; Pd3's d orbitals hold 9.31 electrons, and dxy + dx²−y² − (dxz + dyz)/2 − dz² is −0.01, with z along the axis of Vzz. These counts move charge from anions to cations, so they compare only between sites with like neighbours, and to about 0.03 electron. A positive imbalance makes Vzz more positive, but uneven p orbitals, which aren't counted, often outweigh it.", "The gradient at Pd1, Pd2 and Pd3 is what is left of large parts that cancel. In our repeats of gradients over 0.3 × 10²¹ V/m² that passed our other checks, our DFT code's and VASP's sizes differed by over a quarter at 3 of 36 sites of Pd and 12 of 55 of Pt.", "At Rh and Ag, a coarser mesh of k-points may change the gradient by up to a quarter, or by 0.04 × 10²¹ V/m² where it is small.", "The remaining notes are on the crystal's structure and ground state.", "The ground state leaves out spin–orbit coupling, which is strong on Rh, and can change or remove the moments, and with them the order and any gap."]}, "run_times": {"this_property": ["Our DFT code, r²SCAN single point with electric field gradients, 2 runs (8 atoms, spin-polarised): 81 s (1,728 k-points) and 3.4 min (3,630 k-points) on 16 vCPUs.", "Our DFT code, r²SCAN single point (8 atoms, 800 k-points, spin-polarised): 2.4 min on 16 vCPUs (Intel Xeon).", "Together these used 1.9 vCPU-hours."]}}